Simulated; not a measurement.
{"material": "amorphous Sr₀.₆Si₀.₄O₁.₄ on GaN", "family": "amorphous insulators on GaN and silicon carbide", "design": {"channel": "GaN", "host": "Sr", "guest": "Si", "share": 0.4, "nitrogen": 0}, "what": "one cell of amorphous Sr₀.₆Si₀.₄O₁.₄", "formula": "Sr27O63Si18", "method": "Quenched from the melt with the learned potential PET-MAD, which also gave the vibrations, and relaxed with its cell in r²SCAN (our DFT code). The gap with vibrations is from one snapshot, so its difference from the gap at rest is noisy. A gap is at Γ. It passes over one filled level for every 20 anions, and up to as many empty ones that are spread over fewer than ten atoms. The optical permittivity is from r²SCAN in VASP.", "check_against_measurements": {"summary": "Barriers for holes were compared with 18 photoemission values from three groups, mostly of simple oxides on GaN. A change of insulator within one group's values was 0.63 eV off, against 1.03 eV for predicting no change, but among the metal oxides alone it was hardly better than predicting no change. Barriers for electrons failed the same check (1.6 eV off, no better than no change), and oxynitrides, the interface's own dipole and the other properties are unchecked.", "properties": {"barrier for holes": {"bar": "missed, with an error in a change of 0.63 eV, where 0.5 was allowed and predicting no change gives 1.03", "least_change_taken_as_resolved": "0.65 eV"}}, "failed": {"barrier for electrons": "an error in a change of 1.63 eV, against a bar of 0.50 and 1.60 for predicting no change"}}, "known_limit": "Against 12 measured cases on GaN and SiC, ten of this method's conduction edges were within about 0.8 eV, as often high as low. MgO's was about 3 eV too low, and that of an oxide of Al and Ti 1.5 eV too high. So a change in the barrier for electrons between insulators was no better than predicting none.", "caveats": ["By our own rule, a cell is partly crystallised if its cations' strongest Bragg peak is over half a perfect crystal's. Glassy ones have 0.15 to 0.4 of it, and some lie between.", "The hybrid's gaps of these glasses can miss those of real films by about 2 eV either way. Silica's is 9.9 eV against a measured 8.9 (Afanas'ev and Stesmans, 2000), and MgO's barriers on GaN are 2.3 eV for holes and 0.1 for electrons, against a measured 1.2 and 2.8 (Supardan and colleagues, 2019)."], "quench_ps": 13.8, "partly_crystallised": false, "density_g_cm3": 3.669, "optical_permittivity_zz": 2.67, "gap_ev": {"r2scan": 3.826, "hse06": 4.836, "dielectric_dependent_pbe0": 6.678, "dielectric_dependent_pbe0_with_vibrations": 6.264}, "cations": {"Si": {"anions_around": 4.0, "median_bond_angstrom": 1.636}, "Sr": {"anions_around": 6.37, "median_bond_angstrom": 2.572}}, "largest_force_left_ev_angstrom": 0.048, "structure_from_learned_potential": {"lattice_angstrom": [[12.142, 0.0, 0.0], [0.0, 12.142, 0.0], [0.0, 0.0, 12.142]], "sites_fractional": [["Si", 0.7148, 0.5185, 0.3138], ["O", 0.3635, 0.6665, 0.9975], ["O", 0.0818, 0.0975, 0.3577], ["Si", 0.626, 0.6226, 0.5096], ["Sr", 0.2634, 0.7105, 0.1678], ["O", 0.7249, 0.9779, 0.1378], ["O", 0.8291, 0.5271, 0.8434], ["Sr", 0.3974, 0.0551, 0.5679], ["O", 0.401, 0.3885, 0.0803], ["O", 0.1149, 0.8344, 0.5568], ["O", 0.3062, 0.8901, 0.4802], ["O", 0.9777, 0.4071, 0.5004], ["O", 0.9399, 0.0479, 0.7454], ["O", 0.5224, 0.5986, 0.5854], ["Sr", 0.2256, 0.9772, 0.2964], ["Si", 0.6247, 0.958, 0.7038], ["Sr", 0.5457, 0.304, 0.9715], ["O", 0.514, 0.7773, 0.879], ["Si", 0.4052, 0.6984, 0.8773], ["Sr", 0.1311, 0.6893, 0.8615], ["O", 0.6081, 0.8301, 0.2347], ["Si", 0.1462, 0.2016, 0.4121], ["Sr", 0.9543, 0.3944, 0.9455], ["Sr", 0.5493, 0.0677, 0.2007], ["O", 0.741, 0.774, 0.0649], ["O", 0.4898, 0.1337, 0.3788], ["O", 0.4404, 0.679, 0.2612], ["Sr", 0.0943, 0.0882, 0.8436], ["O", 0.9603, 0.5612, 0.0942], ["O", 0.1172, 0.553, 0.2484], ["O", 0.9967, 0.6567, 0.4926], ["O", 0.4381, 0.2629, 0.5387], ["Si", 0.1451, 0.3878, 0.7402], ["Si", 0.7385, 0.3018, 0.1831], ["O", 0.644, 0.6122, 0.2408], ["Sr", 0.879, 0.5395, 0.6307], ["O", 0.8284, 0.8295, 0.2665], ["O", 0.6385, 0.4775, 0.9263], ["O", 0.1671, 0.5952, 0.039], ["Sr", 0.6313, 0.6502, 0.7673], ["Si", 0.0054, 0.7559, 0.5809], ["O", 0.9075, 0.8467, 0.5776], ["Si", 0.2119, 0.7937, 0.4675], ["Sr", 0.7695, 0.5751, 0.0568], ["Sr", 0.4736, 0.4723, 0.2311], ["Sr", 0.972, 0.033, 0.5385], ["O", 0.0893, 0.2157, 0.536], ["Si", 0.4054, 0.2338, 0.4137], ["O", 0.702, 0.8602, 0.758], ["O", 0.2553, 0.674, 0.5046], ["Sr", 0.3944, 0.7412, 0.6206], ["Sr", 0.9799, 0.701, 0.2915], ["Si", 0.7275, 0.4353, 0.8333], ["O", 0.3861, 0.3317, 0.3284], ["Sr", 0.6356, 0.9128, 0.9573], ["O", 0.3091, 0.1085, 0.7556], ["O", 0.8736, 0.2274, 0.5763], ["O", 0.3258, 0.0939, 0.166], ["O", 0.5047, 0.9108, 0.6606], ["O", 0.4291, 0.5892, 0.8009], ["O", 0.3137, 0.1797, 0.9638], ["O", 0.31, 0.7683, 0.8069], ["O", 0.6542, 0.5139, 0.4333], ["O", 0.0686, 0.8793, 0.9185], ["O", 0.247, 0.9792, 0.9862], ["O", 0.7294, 0.6663, 0.5773], ["O", 0.0212, 0.3376, 0.7018], ["O", 0.8411, 0.543, 0.3095], ["O", 0.7739, 0.3131, 0.8622], ["O", 0.8233, 0.3656, 0.1042], ["Sr", 0.4548, 0.4218, 0.6603], ["O", 0.1188, 0.4806, 0.8309], ["Sr", 0.8998, 0.8636, 0.7853], ["Sr", 0.9613, 0.384, 0.2756], ["Sr", 0.2555, 0.2885, 0.171], ["O", 0.8088, 0.2357, 0.2764], ["O", 0.6039, 0.0444, 0.8056], ["Sr", 0.1587, 0.5044, 0.4616], ["Sr", 0.7785, 0.1586, 0.7427], ["O", 0.4608, 0.0214, 0.015], ["O", 0.0029, 0.7049, 0.7054], ["O", 0.1628, 0.7937, 0.3441], ["O", 0.5929, 0.7222, 0.4192], ["O", 0.6724, 0.4054, 0.2531], ["O", 0.1926, 0.28, 0.8169], ["O", 0.1386, 0.3132, 0.3438], ["Si", 0.7355, 0.8492, 0.1747], ["Si", 0.115, 0.9397, 0.0296], ["O", 0.1366, 0.8682, 0.138], ["O", 0.2784, 0.1636, 0.4238], ["Sr", 0.7151, 0.1755, 0.453], ["O", 0.4098, 0.3077, 0.8191], ["Si", 0.5626, 0.7147, 0.2867], ["O", 0.0981, 0.393, 0.0968], ["Si", 0.0871, 0.5262, 0.1183], ["Si", 0.3375, 0.0666, 0.0379], ["Sr", 0.9014, 0.0516, 0.2308], ["Si", 0.3147, 0.2184, 0.8303], ["O", 0.0502, 0.0549, 0.0484], ["O", 0.6824, 0.0246, 0.6019], ["O", 0.6745, 0.4461, 0.7107], ["O", 0.8259, 0.0313, 0.4072], ["Si", 0.9858, 0.2983, 0.5745], ["Sr", 0.3059, 0.4786, 0.9405], ["O", 0.2252, 0.4212, 0.6422], ["Sr", 0.7467, 0.8655, 0.4692], ["Sr", 0.3978, 0.9449, 0.834], ["O", 0.6389, 0.231, 0.1325]]}, "structure_after_r2scan": {"lattice_angstrom": [[11.975, -0.215, -0.005], [-0.215, 12.158, -0.04], [-0.005, -0.04, 12.062]], "sites_fractional": [["Si", 0.737, 0.5141, 0.3248], ["O", 0.3125, 0.6674, 0.9775], ["O", 0.0853, 0.1398, 0.3502], ["Si", 0.623, 0.6329, 0.5067], ["Sr", 0.2791, 0.6764, 0.1861], ["O", 0.7185, 0.9766, 0.1332], ["O", 0.8271, 0.525, 0.8543], ["Sr", 0.4117, 0.0571, 0.5559], ["O", 0.412, 0.3456, 0.0512], ["O", 0.1443, 0.7982, 0.5886], ["O", 0.2924, 0.9106, 0.4677], ["O", 0.9619, 0.4052, 0.5008], ["O", 0.9105, 0.0549, 0.8239], ["O", 0.5046, 0.6081, 0.5625], ["Sr", 0.212, 0.0041, 0.2849], ["Si", 0.6099, 0.954, 0.697], ["Sr", 0.5489, 0.2643, 0.9426], ["O", 0.4875, 0.7889, 0.8927], ["Si", 0.3786, 0.7076, 0.8684], ["Sr", 0.1175, 0.6729, 0.8871], ["O", 0.6149, 0.801, 0.201], ["Si", 0.1606, 0.2306, 0.4191], ["Sr", 0.9506, 0.3879, 0.9387], ["Sr", 0.5501, 0.0864, 0.1926], ["O", 0.7583, 0.7859, 0.0323], ["O", 0.4982, 0.133, 0.3762], ["O", 0.4616, 0.6384, 0.2476], ["Sr", 0.0778, 0.0869, 0.9027], ["O", 0.0161, 0.5658, 0.0433], ["O", 0.0895, 0.5457, 0.2517], ["O", 0.9805, 0.6681, 0.5094], ["O", 0.464, 0.2745, 0.5293], ["Si", 0.1439, 0.3912, 0.7404], ["Si", 0.7447, 0.3047, 0.1831], ["O", 0.6695, 0.5938, 0.2363], ["Sr", 0.8586, 0.5425, 0.634], ["O", 0.8369, 0.8267, 0.2428], ["O", 0.6301, 0.4832, 0.9452], ["O", 0.2319, 0.5012, 0.1013], ["Sr", 0.6145, 0.668, 0.7754], ["Si", 0.0108, 0.7564, 0.6075], ["O", 0.9347, 0.8651, 0.6087], ["Si", 0.1837, 0.8268, 0.4583], ["Sr", 0.8003, 0.5851, 0.0552], ["Sr", 0.5173, 0.4391, 0.1798], ["Sr", 0.9982, 0.0373, 0.5226], ["O", 0.0973, 0.234, 0.5427], ["Si", 0.424, 0.2416, 0.4061], ["O", 0.6923, 0.8681, 0.7582], ["O", 0.2174, 0.7102, 0.4035], ["Sr", 0.361, 0.7396, 0.6042], ["Sr", 0.9941, 0.7157, 0.2988], ["Si", 0.7118, 0.4456, 0.8442], ["O", 0.4163, 0.3308, 0.3112], ["Sr", 0.6245, 0.9229, 0.9517], ["O", 0.3051, 0.1045, 0.725], ["O", 0.8801, 0.2141, 0.5833], ["O", 0.3282, 0.1131, 0.1584], ["O", 0.4909, 0.8949, 0.6562], ["O", 0.4196, 0.6032, 0.7928], ["O", 0.2886, 0.1567, 0.9357], ["O", 0.2906, 0.773, 0.7905], ["O", 0.6792, 0.5253, 0.4469], ["O", 0.067, 0.8694, 0.9433], ["O", 0.2579, 0.9606, 0.0083], ["O", 0.7146, 0.6841, 0.5909], ["O", 0.0116, 0.355, 0.7039], ["O", 0.8641, 0.5453, 0.3113], ["O", 0.7451, 0.3165, 0.8562], ["O", 0.8222, 0.3841, 0.108], ["Sr", 0.4539, 0.4292, 0.6509], ["O", 0.1321, 0.4696, 0.8468], ["Sr", 0.8916, 0.8615, 0.8163], ["Sr", 0.9639, 0.3685, 0.2909], ["Sr", 0.2603, 0.3066, 0.1736], ["O", 0.8116, 0.2152, 0.2541], ["O", 0.5826, 0.0465, 0.7927], ["Sr", 0.1393, 0.524, 0.4618], ["Sr", 0.7717, 0.1539, 0.7462], ["O", 0.4651, 0.0482, 0.0036], ["O", 0.9921, 0.6978, 0.727], ["O", 0.0823, 0.8861, 0.3961], ["O", 0.6104, 0.7221, 0.4021], ["O", 0.6998, 0.3882, 0.2879], ["O", 0.181, 0.2693, 0.7942], ["O", 0.1622, 0.3485, 0.363], ["Si", 0.7409, 0.8461, 0.1526], ["Si", 0.1299, 0.9104, 0.0558], ["O", 0.152, 0.8267, 0.1551], ["O", 0.2891, 0.1823, 0.4244], ["Sr", 0.7211, 0.1673, 0.4478], ["O", 0.4015, 0.3006, 0.8021], ["Si", 0.5809, 0.6919, 0.271], ["O", 0.0635, 0.3651, 0.1136], ["Si", 0.0987, 0.497, 0.1249], ["Si", 0.3366, 0.0733, 0.0329], ["Sr", 0.9053, 0.039, 0.2316], ["Si", 0.3023, 0.2097, 0.8054], ["O", 0.0746, 0.0223, 0.1031], ["O", 0.6673, 0.0187, 0.592], ["O", 0.6577, 0.4701, 0.7227], ["O", 0.839, 0.026, 0.4136], ["Si", 0.9835, 0.302, 0.5789], ["Sr", 0.3303, 0.4668, 0.9304], ["O", 0.2198, 0.4393, 0.6417], ["Sr", 0.7664, 0.8616, 0.4871], ["Sr", 0.378, 0.9499, 0.8244], ["O", 0.6315, 0.2555, 0.1282]]}, "run_times": ["r²SCAN and HSE06 on the channel's crystal in our DFT code (4 atoms): 11 s on 16 vCPUs (Intel Xeon).", "melt, quench and vibrations of the glass with PET-MAD, 6 runs (108 atoms): 1,565 to 3,192 s each on 4 vCPUs (AMD EPYC).", "r²SCAN relaxation of the glass in our DFT code, 6 runs (108 atoms): 127 to 496 s each on 16 vCPUs (AMD EPYC, Intel Xeon).", "levels of the glass in our DFT code, once with HSE06 and twice with dielectric-dependent PBE0, 6 runs (108 atoms): 203 to 370 s each on 16 vCPUs (AMD EPYC, Intel Xeon).", "melt and quench of the insulator on the channel with PET-MAD, 10 runs (290 atoms): 1,551 to 13,207 s each on 16 vCPUs (AMD EPYC).", "r²SCAN relaxation of the stack in our DFT code, 10 runs (380 atoms): 434 to 940 s each on 16 vCPUs (AMD EPYC, Intel Xeon)."]}